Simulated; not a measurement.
{"material": "amorphous SiO₂/largely crystalline HfO₂ with an oxide layer of 75% Mo and 25% La", "family": "dipole layers between amorphous silica and largely crystalline hafnia", "design": {"dopant": "Mo", "codopant": "La", "share": 25}, "added_cations_1e14_per_cm2": {"La": 1.81, "Mo": 5.44}, "method": "Learned potentials made this structure. NEP89 quenched the two films, and PET-MAD relaxed them, and then, with every mass set to 25 u, melted the middle of the stack at 5000 K, held it at 3200 K for 4.5 ps, cooled it to 1400 K in 9 ps and then to 100 K, and relaxed it. r²SCAN at 500 eV (PAW, Γ point, dipole correction) then relaxed it for up to 12 steps, towards 0.12 eV/Å. Atoms tagged 0 stayed where the potentials put them, and those tagged 2 moved as one body. The undoped stacks' and crystalline oxides' values were calculated beforehand in the DFT code, with the same PAW files. A threshold shift is the vacuum step of a blank, which is the same stack with a layer of HfO₂, less this stack's.", "check_against_measurements": "This method missed its check: for six elements, differences between mean shifts were 0.32 V off, where 0.25 was allowed and predicting no change gives 0.44. That supports a large change's direction, and not its size. The other quantities are unchecked. No measured shift was compared for Mo.", "limits": "There is no silicon channel, gate metal or fixed charge, and the layer was put at the interface by hand. The potentials have no explicit long-range electrostatics. PET-MAD's energies favour large dipoles more than r²SCAN's do, so it probably exaggerates differences between layers. The slab's free faces can set its gap. The melt's height is fixed by an assumed volume for each oxide, which the added thickness mostly repeats.", "note": "This is one small glass. Its step scatters from glass to glass by 0.6 to 1.2 V, depending on the layer, so only the mean of many is a prediction. A state's shares are as the DFT code divides it among the atoms, and another division would give other shares.", "zero_of_the_shifts": "The blank only adds HfO₂ to HfO₂, which should shift nothing, yet its vacuum step lies 0.26 ± 0.05 V from that of the stack with no layer, for an unknown cause. So the zero of these shifts is unsure by about that much, and those from the blank were mostly more negative than the measured ones.", "threshold_shift_of_all_cells_V": {"mean": -0.326, "standard_error": 0.084, "cells": 125, "mean_from_the_stack_with_no_layer": -0.053}, "r2SCAN": {"vacuum_step_hafnia_less_silica_eV": -3.381, "slab_gap_eV": 0.782, "highest_filled_state_shares": {"O": 0.96, "Si": 0.04, "Hf": 0.0, "Mo": 0.0, "La": 0.0}, "lowest_empty_state_shares": {"O": 0.37, "Si": 0.0, "Hf": 0.04, "Mo": 0.58, "La": 0.0}, "threshold_shift_V": 2.634, "largest_force_left_eV_per_angstrom": 0.718, "dopants": {"La": {"effective_coordination_number": 7.04, "oxygen_bond_angstrom": 2.53, "share_of_its_oxygens_on_Si": 0.2, "share_of_its_oxygens_on_Hf": 0.47}, "Mo": {"effective_coordination_number": 4.39, "oxygen_bond_angstrom": 1.824, "share_of_its_oxygens_on_Si": 0.0, "share_of_its_oxygens_on_Hf": 0.73}}, "Si_O_Si_bridges": 48, "oxygens_on_one_Si": 1, "O_O_bonds": 0}, "structure_from_the_learned_potentials": {"cell_angstrom": [10.5, 10.5, 30.0], "elements": "O Si Si O Si Si O O O O O O O O Si Si O Si O O Si O Si O O O O O O O O O Si Si Si Si O Si O O O O O O O O O Si Si Si O O Si O Si Si Si O O Si O Si O O O O O O O O Si O O O O Hf O Hf Hf O O Hf O O Hf O O O O O O O O O Hf O O O O Hf Hf O Hf Hf Hf O O Hf O Hf O O Hf Hf Hf O Hf O Hf Hf O Hf O O O O O O O O O O O O Hf O O Hf O O Hf Hf O O Mo O O O O O O O Mo O Mo O O O Mo O O O O O Mo La O La O O O Mo O", "tags": "00111101010010011110101010000111100000111001111110000100010111100000100121211221211121122222111212121221122221222221121211111112212111122221121211111111111111111111111111111", "positions_angstrom": [[3.792, 8.636, 7.463], [7.759, 6.128, 5.73], [9.95, 0.95, 9.161], [5.385, 9.484, 12.042], [10.465, 8.719, 8.704], [1.867, 9.802, 10.758], [2.529, 9.743, 5.534], [4.034, 5.269, 9.645], [0.84, 8.974, 7.337], [9.66, 7.327, 8.781], [9.82, 1.981, 7.866], [0.315, 0.647, 5.846], [0.92, 8.712, 9.994], [5.934, 2.507, 5.44], [5.158, 8.145, 8.204], [5.836, 0.488, 11.612], [8.156, 3.393, 11.625], [3.163, 1.186, 8.904], [4.631, 1.556, 11.923], [5.305, 6.587, 7.822], [1.008, 1.314, 12.818], [7.894, 6.068, 7.341], [4.765, 5.351, 11.096], [7.062, 10.428, 5.394], [6.566, 3.02, 9.491], [6.581, 5.103, 5.282], [7.075, 1.338, 7.592], [5.059, 8.904, 5.157], [7.426, 7.683, 5.321], [5.066, 8.309, 9.779], [2.9, 8.653, 11.475], [6.177, 0.507, 10.029], [7.447, 4.113, 10.325], [0.003, 4.905, 5.869], [1.467, 10.311, 6.619], [2.9, 5.617, 5.663], [6.392, 8.9, 7.462], [5.436, 4.038, 5.747], [4.04, 4.116, 11.876], [4.623, 6.789, 11.83], [8.841, 1.435, 10.233], [0.161, 3.307, 5.716], [8.515, 2.015, 5.543], [6.353, 5.156, 10.871], [1.184, 1.31, 14.472], [0.827, 0.792, 9.976], [3.132, 2.523, 9.878], [8.528, 1.817, 11.743], [6.099, 1.594, 8.835], [7.073, 1.446, 5.974], [10.377, 5.223, 7.468], [4.625, 1.343, 8.171], [3.629, 8.592, 5.827], [8.617, 4.897, 9.507], [6.535, 8.962, 5.823], [9.963, 1.967, 6.246], [4.356, 5.309, 8.087], [2.079, 2.41, 12.299], [9.2, 5.596, 5.148], [3.48, 2.639, 11.473], [3.157, 10.448, 9.932], [4.449, 8.338, 11.294], [9.435, 9.97, 8.691], [1.372, 5.433, 5.195], [4.016, 4.548, 5.076], [2.956, 5.472, 7.289], [5.168, 4.098, 7.363], [2.117, 0.875, 7.693], [9.843, 1.653, 12.773], [3.246, 7.139, 5.256], [9.157, 5.873, 8.321], [7.269, 0.949, 12.327], [4.205, 7.448, 24.924], [6.948, 0.184, 15.186], [0.708, 10.262, 24.879], [6.537, 5.357, 17.58], [4.202, 7.712, 17.889], [0.707, 3.642, 23.389], [4.208, 8.894, 23.402], [4.063, 9.192, 21.286], [5.959, 5.057, 22.907], [4.273, 2.555, 19.72], [7.636, 3.922, 21.226], [7.319, 1.806, 17.154], [4.206, 3.642, 23.391], [5.811, 1.312, 19.164], [8.095, 6.339, 20.735], [5.959, 10.307, 22.917], [0.706, 5.008, 24.864], [7.705, 10.262, 24.878], [7.709, 5.009, 24.864], [2.457, 5.056, 22.908], [7.042, 9.519, 17.648], [8.005, 6.847, 17.669], [2.433, 0.08, 20.839], [7.704, 2.204, 24.92], [9.53, 3.605, 19.772], [7.704, 7.449, 24.922], [7.976, 5.772, 13.042], [5.956, 6.304, 24.494], [5.927, 10.497, 20.853], [4.205, 2.202, 24.922], [0.707, 8.896, 23.404], [0.604, 2.247, 19.01], [7.679, 2.57, 19.248], [2.458, 2.528, 23.107], [9.457, 7.781, 23.112], [7.707, 8.895, 23.403], [9.456, 10.308, 22.922], [6.042, 5.228, 20.827], [5.956, 7.781, 23.111], [2.456, 10.308, 22.92], [9.456, 6.303, 24.494], [9.455, 1.061, 24.503], [2.456, 6.304, 24.494], [0.727, 9.145, 21.274], [7.536, 8.035, 19.201], [0.707, 2.204, 24.919], [9.349, 10.494, 20.741], [5.956, 1.057, 24.501], [0.898, 3.862, 17.755], [0.669, 7.825, 19.705], [5.905, 3.901, 19.238], [2.322, 6.655, 19.387], [4.249, 3.948, 21.272], [4.491, 4.944, 17.117], [0.56, 6.405, 21.277], [9.456, 2.529, 23.108], [4.211, 10.26, 24.876], [9.41, 8.913, 19.404], [4.208, 5.008, 24.864], [6.078, 6.497, 19.241], [0.894, 3.928, 21.194], [9.307, 1.27, 18.924], [2.45, 5.22, 20.82], [9.458, 5.056, 22.906], [5.955, 2.529, 23.108], [7.706, 3.643, 23.39], [2.457, 7.782, 23.112], [0.613, 1.101, 20.774], [2.394, 0.944, 16.043], [2.457, 1.059, 24.502], [7.628, 9.156, 21.207], [0.707, 7.448, 24.923], [6.291, 0.356, 16.756], [6.505, 3.411, 13.812], [0.484, 7.861, 17.544], [2.999, 4.121, 19.096], [4.462, 0.536, 16.579], [10.081, 5.998, 19.191], [2.1, 9.424, 15.663], [2.454, 9.112, 19.365], [0.518, 8.576, 15.91], [4.239, 6.498, 20.892], [7.617, 4.635, 14.241], [9.155, 3.862, 15.052], [9.72, 9.734, 15.705], [0.107, 7.206, 14.947], [2.768, 4.433, 17.153], [8.046, 4.117, 17.81], [5.671, 8.935, 19.566], [2.939, 2.936, 16.184], [2.591, 1.503, 19.218], [1.971, 5.693, 16.298], [9.587, 5.167, 20.758], [9.299, 1.557, 15.526], [7.676, 1.184, 20.877], [9.888, 5.485, 16.827], [1.322, 10.36, 12.247], [0.844, 1.229, 17.17], [6.871, 5.579, 15.618], [3.982, 7.897, 19.548], [4.204, 1.207, 21.199]]}, "structure_after_r2SCAN": {"cell_angstrom": [10.5, 10.5, 30.0], "elements": "O Si Si O Si Si O O O O O O O O Si Si O Si O O Si O Si O O O O O O O O O Si Si Si Si O Si O O O O O O O O O Si Si Si O O Si O Si Si Si O O Si O Si O O O O O O O O Si O O O O Hf O Hf Hf O O Hf O O Hf O O O O O O O O O Hf O O O O Hf Hf O Hf Hf Hf O O Hf O Hf O O Hf Hf Hf O Hf O Hf Hf O Hf O O O O O O O O O O O O Hf O O Hf O O Hf Hf O O Mo O O O O O O O Mo O Mo O O O Mo O O O O O Mo La O La O O O Mo O", "tags": "00111101010010011110101010000111100000111001111110000100010111100000100121211221211121122222111212121221122221222221121211111112212111122221121211111111111111111111111111111", "positions_angstrom": [[3.792, 8.636, 7.463], [7.759, 6.128, 5.73], [9.925, 0.946, 9.138], [5.375, 9.499, 12.058], [10.47, 8.711, 8.7], [1.827, 9.845, 10.778], [2.529, 9.743, 5.534], [3.995, 5.285, 9.643], [0.84, 8.974, 7.337], [9.668, 7.318, 8.807], [9.82, 1.981, 7.866], [0.315, 0.647, 5.846], [0.908, 8.739, 10.008], [5.934, 2.507, 5.44], [5.158, 8.145, 8.204], [5.798, 0.503, 11.621], [8.047, 3.41, 11.585], [3.165, 1.203, 8.894], [4.608, 1.577, 11.962], [5.305, 6.587, 7.822], [0.941, 1.387, 12.766], [7.894, 6.068, 7.341], [4.731, 5.388, 11.077], [7.062, 10.428, 5.394], [6.504, 3.06, 9.464], [6.581, 5.103, 5.282], [7.075, 1.338, 7.592], [5.059, 8.904, 5.157], [7.426, 7.683, 5.321], [5.039, 8.335, 9.782], [2.882, 8.708, 11.509], [6.159, 0.56, 10.054], [7.388, 4.158, 10.276], [0.003, 4.905, 5.869], [1.467, 10.311, 6.619], [2.9, 5.617, 5.663], [6.392, 8.9, 7.462], [5.436, 4.038, 5.747], [4.063, 4.131, 11.884], [4.583, 6.814, 11.833], [8.736, 1.435, 10.131], [0.161, 3.307, 5.716], [8.515, 2.015, 5.543], [6.319, 5.216, 10.832], [0.945, 1.471, 14.43], [0.753, 0.837, 10.035], [3.14, 2.541, 9.876], [8.451, 1.851, 11.614], [6.093, 1.614, 8.819], [7.073, 1.446, 5.974], [10.377, 5.223, 7.468], [4.625, 1.343, 8.171], [3.629, 8.592, 5.827], [8.604, 4.902, 9.508], [6.535, 8.962, 5.823], [9.963, 1.967, 6.246], [4.356, 5.309, 8.087], [2.059, 2.456, 12.291], [9.2, 5.596, 5.148], [3.47, 2.666, 11.467], [3.119, 10.494, 9.96], [4.421, 8.364, 11.29], [9.435, 9.958, 8.686], [1.372, 5.433, 5.195], [4.016, 4.548, 5.076], [2.956, 5.472, 7.289], [5.168, 4.098, 7.363], [2.117, 0.875, 7.693], [9.768, 1.722, 12.635], [3.246, 7.139, 5.256], [9.157, 5.873, 8.321], [7.268, 0.96, 12.351], [3.744, 7.805, 25.05], [6.419, 0.349, 15.236], [0.246, 10.619, 25.005], [6.108, 5.599, 17.652], [3.744, 8.001, 18.049], [0.246, 3.999, 23.515], [3.746, 9.251, 23.528], [3.59, 9.525, 21.403], [5.498, 5.414, 23.034], [3.84, 2.865, 19.858], [7.242, 4.298, 21.382], [6.842, 2.06, 17.184], [3.745, 3.998, 23.518], [5.351, 1.576, 19.264], [7.642, 6.648, 20.848], [5.498, 10.664, 23.044], [0.245, 5.364, 24.99], [7.244, 10.618, 25.005], [7.248, 5.365, 24.99], [1.996, 5.413, 23.034], [6.564, 9.786, 17.768], [7.524, 7.132, 17.684], [1.965, 0.424, 20.966], [7.243, 2.561, 25.046], [9.076, 3.85, 19.904], [7.243, 7.805, 25.049], [7.644, 5.739, 13.091], [5.495, 6.66, 24.62], [5.483, 10.802, 20.967], [3.744, 2.559, 25.048], [0.246, 9.252, 23.531], [0.145, 2.447, 19.017], [7.234, 2.794, 19.262], [1.996, 2.884, 23.233], [8.996, 8.138, 23.239], [7.246, 9.252, 23.529], [8.994, 10.664, 23.049], [5.609, 5.532, 20.925], [5.495, 8.137, 23.238], [1.995, 10.665, 23.046], [8.995, 6.659, 24.62], [8.994, 1.417, 24.63], [1.995, 6.66, 24.62], [0.266, 9.472, 21.405], [7.073, 8.302, 19.239], [0.246, 2.561, 25.045], [8.87, 10.808, 20.855], [5.495, 1.413, 24.627], [0.497, 4.128, 17.916], [0.175, 8.126, 19.856], [5.49, 4.161, 19.377], [1.843, 6.993, 19.544], [3.794, 4.278, 21.402], [4.093, 5.169, 17.196], [0.076, 6.708, 21.4], [8.995, 2.886, 23.235], [3.75, 10.617, 25.002], [8.914, 9.184, 19.559], [3.747, 5.364, 24.991], [5.677, 6.734, 19.318], [0.411, 4.273, 21.351], [8.824, 1.493, 19.023], [1.973, 5.536, 20.938], [8.996, 5.413, 23.033], [5.494, 2.885, 23.234], [7.244, 4.0, 23.516], [1.996, 8.139, 23.238], [0.137, 1.406, 20.851], [1.974, 1.181, 16.091], [1.995, 1.415, 24.628], [7.158, 9.5, 21.352], [0.246, 7.805, 25.049], [5.832, 0.611, 16.83], [6.682, 3.129, 14.078], [-0.027, 8.192, 17.695], [2.606, 4.47, 19.214], [4.017, 0.803, 16.69], [9.604, 6.276, 19.315], [1.654, 9.64, 15.791], [1.98, 9.443, 19.489], [0.05, 8.872, 16.04], [3.794, 6.834, 20.974], [7.371, 4.707, 14.385], [8.939, 4.13, 15.197], [9.284, 10.058, 15.71], [-0.34, 7.475, 15.108], [2.352, 4.693, 17.275], [7.615, 4.387, 17.926], [5.214, 9.179, 19.729], [2.469, 3.198, 16.302], [2.143, 1.843, 19.387], [1.559, 5.99, 16.472], [9.094, 5.427, 20.87], [8.574, 1.66, 14.913], [7.208, 1.521, 20.99], [9.527, 5.773, 16.968], [1.286, 10.406, 12.284], [0.495, 1.409, 17.295], [6.464, 5.648, 15.644], [3.488, 8.244, 19.696], [3.766, 1.53, 21.336]]}, "run_times": ["melt and quench of 2 cells with the learned potential PET-MAD, 64 runs (173 atoms): 2,351 to 5,609 s each on 4 vCPUs (AMD EPYC, Intel Xeon).", "r²SCAN relaxation, 127 runs (173 atoms): 161 to 933 s each on 16 vCPUs (AMD EPYC, Intel Xeon).", "HSE06 single point, 4 runs (173 atoms): 524 to 1,061 s each on 16 vCPUs (AMD EPYC, Intel Xeon)."]}